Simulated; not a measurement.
{"formula": "TaFe2Pd8", "space_group": "C2/m", "property": "magnetocrystalline anisotropy and orbital moments", "method": {"name": "r²SCAN with spin–orbit coupling, in the projected form, by second variation, summed by tetrahedra", "program": "dft", "known_error": "On 20 ferromagnetic metals in our tests, given their measured structures and orders, it had the measured easy direction for 16 and the anisotropy constant within a factor of two for 10, but another order can reverse its sign. r²SCAN has no unique form for spins that can tilt. On 60 random magnets with small cells, in the DFT code but with smearing, older PAW data and coarser k-meshes, the spin–orbit part in its multicollinear form, which we trust less, differed from the projected form's by a median of 21%, and had the other sign for 6. In the projected form, second variation came within 10% of self-consistent runs for 56 of the 58 of those that had both."}, "notes": ["The anisotropy field is 2K/M, the magnetic hardness is √(K/μ₀M²), and the bound on the energy product is for a coercivity as large as that field.", "The anisotropy is for 0 K, and includes the dipolar energy. We haven't tested the orbital moments against measurements.", "An element's sites are numbered as they come in the structure.", "The remaining notes are on the crystal's structure and ground state.", "r²SCAN puts the magnetic metals Cr, Fe and Co too low in energy beside many of their compounds, so one that has been made can seem unstable, most of all where that element is among its competing phases.", "r²SCAN can give a metal moments that are too large, or that the real one lacks, and can choose the wrong order."], "caution": "Some of these results are doubtful; see the notes after them.", "values": {"anisotropy_constant_MJ_per_m3": 0.095, "anisotropy_energy_meV_per_magnetic_atom": 0.048, "easy_axis": "b", "hard_axis": "[1 0 −1]", "direction_is_clear_of_the_k_point_error": true, "anisotropy_field_T": 0.44, "magnetic_hardness_parameter": 0.63, "bound_on_the_energy_product_kJ_per_m3": 59, "spin_magnetisation_T": 0.55, "orbital_moments_μB": {"spins along b": {"Ta": -0.017, "Fe": 0.062, "Pd1": 0.021, "Pd2": 0.015, "Pd3": 0.013, "Pd4": 0.01}, "spins along [0.30 0 1]": {"Ta": -0.011, "Fe": 0.073, "Pd1": 0.03, "Pd2": 0.016, "Pd3": 0.009, "Pd4": 0.006}}}, "structure": {"cell": {"a": 13.829, "b": 3.947, "c": 6.235, "beta": 108.06}, "sites": [["Ta", "2a", 0, 0, 0], ["Fe", "4i", 0.2796, 0, 0.3519], ["Pd", "4i", 0.1034, 0, 0.4548], ["Pd", "4i", 0.1806, 0, 0.9189], ["Pd", "4i", 0.3581, 0, 0.8076], ["Pd", "4i", 0.4575, 0, 0.2694]], "relaxed_in": "r²SCAN", "starting_structure": "a calculated one from the Alexandria database"}, "ground_state": {"method": "r²SCAN", "program": "dft", "energy_above_hull_meV_per_atom": 38, "magnetic_order": "ferromagnetic"}, "notes_on_the_results": {"notes": ["Spin–orbit coupling is added to the collinear state by second variation. In r²SCAN the spin moments within atomic spheres are Ta −0.15, Fe 3.46, Pd1 0.22, Pd2 0.17, Pd3 0.13, Pd4 0.09 μB.", "The easiest direction is b. Spins along [0.30 0 1] cost 0.048 meV per magnetic atom more, and along [1 0 −1], the hardest, 0.136. The barrier between the first two is K = 0.095 MJ/m³, to within about 0.038 from the k-points and how they are summed.", "In meV per magnetic atom, the energy along [0.30 0 1] less that along b is made of +0.0160 from spin–orbit coupling in second variation with smearing, −0.0063 from removing the smearing and +0.0381 from the dipolar fields between the atoms (without a sample's shape). Half the change in each element's spin–orbit energy is Ta −0.0593, Fe −0.0746, Pd +0.1592. That splits what two elements cause together equally between them, and would add up to the first part if second order were exact.", "Orbital moments are means over a site's atoms, projected on orthogonalised (Löwdin) atomic orbitals, in second variation, and positive where parallel to the atom's spin.", "The elements' parts nearly cancel, so second variation may be far off a self-consistent result.", "The dipolar part is summed over the spin density of the run without spin–orbit coupling. It leaves out each atom's field on itself, taking an atom to be all the points that lie nearest to it. With touching spheres as the atoms, it would be +0.0378 meV per magnetic atom, in place of +0.0381.", "In its projected form, r²SCAN sees the spin density only along the direction that is being tested, so a tilt of the spins away from that direction has no exchange field.", "The finest k-mesh has 2,160 points. The directions' energies are summed on it by tetrahedra, which have no smearing but converge more slowly with the k-mesh. The density, the spin and orbital moments and the elements' shares have a Gaussian smearing of 0.1 eV. The PAW data and the cutoff, of 561 eV, are the defaults of the DFT code."]}, "run_times": {"this_property": ["r²SCAN single point (11 atoms, 270 k-points, spin-polarised): 21 s on 8 vCPUs (AMD EPYC).", "NumPy and SciPy, dipolar sum over the spin density: 3 s on 8 vCPUs (AMD EPYC).", "r²SCAN single point with force-theorem magnetic anisotropy, continued from the converged state (11 atoms, 270 k-points, 2,160-point k-mesh for the non-self-consistent bands, spin-polarised): 4.1 min on 8 vCPUs (AMD EPYC).", "Together these used 36 vCPU-minutes."]}}